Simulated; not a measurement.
{"formula": "NaTaO3", "space_group": "Pnma", "property": "Seebeck coefficient against doping and temperature", "of": {"carriers": "electrons"}, "method": {"name": "Boltzmann equation at a constant relaxation time, on r²SCAN's bands with spin–orbit coupling", "program": "The DFT code and BoltzTraP2 26.3.1", "known_error": "In our only tests with gaps over 1 eV in r²SCAN, on three oxides and TiCoSb, whose gaps reach 2.2 eV, it fell short of all 14 measured coefficients, typically by a third."}, "notes": ["BoltzTraP2 interpolated the bands from 339 k-points that symmetry leaves distinct, and misses further points near the edges by about 1 meV.", "Each mass is that of one parabolic band with as many electrons and the same conductivity or Seebeck coefficient.", "The values without an axis are for grains of all orientations side by side.", "While one sign of carrier conducts, the coefficient depends on how the relaxation time changes with energy, and not on its length. The second set of values has scattering in proportion to the density of states, which in doped crystals missed measurements by more, nearly always falling short, and sometimes had the wrong sign.", "Doping only moves the Fermi level in the static crystal's bands, which is crude at 10²¹ per cm³. Phonon drag and polarons are left out, and whether the crystal can be so doped or so heated isn't calculated.", "The remaining notes are on the crystal's structure and ground state.", "In a wide-gap oxide of Ti, V, Nb, Ta, Mo or W, the gap in r²SCAN is typically 0 to 15% below the measured edge of absorption, by our tests.", "With spin–orbit coupling a gap in r²SCAN is usually too narrow, so it needn't be nearer the real one than the gap without."], "structure": {"cell": {"a": 5.522, "b": 7.77, "c": 5.455}, "sites": [["Na", "4c", 0.0258, 0.25, 0.5047], ["Ta", "4a", 0, 0, 0], ["O", "4c", -0.0139, 0.25, 0.0693], ["O", "8d", 0.2129, 0.5355, 0.2881]], "relaxed_in": "r²SCAN", "starting_structure": "a measured one from the Crystallography Open Database"}, "values": {"net_doping_per_cm3": [1e+18, 1e+19, 1e+20, 1e+21], "seebeck_coefficient_microvolt_per_K": {"300 K": [-490, -302, -156, -68], "600 K": [-647, -450, -267, -115], "900 K": [-718, -520, -326, -148]}, "seebeck_coefficient_with_scattering_by_density_of_states_microvolt_per_K": {"300 K": [-378, -193, -67, -50], "600 K": [-517, -322, -154, -82], "900 K": [-609, -413, -230, -111]}, "seebeck_coefficient_by_axis_microvolt_per_K": {"a": {"300 K": [-502, -312, -161, -72], "600 K": [-656, -459, -275, -119], "900 K": [-724, -527, -332, -152]}, "b": {"300 K": [-476, -288, -149, -62], "600 K": [-633, -437, -256, -108], "900 K": [-706, -508, -316, -142]}, "c": {"300 K": [-502, -312, -162, -72], "600 K": [-656, -459, -274, -118], "900 K": [-724, -526, -332, -151]}}, "conductivity_over_relaxation_time_1e18_per_ohm_m_s": {"300 K": [0.049, 0.48, 4.7, 45], "600 K": [0.046, 0.46, 4.6, 45], "900 K": [0.045, 0.45, 4.5, 44]}, "conductivity_over_relaxation_time_by_axis_1e18_per_ohm_m_s": {"a": {"300 K": [0.042, 0.42, 4.3, 45], "600 K": [0.043, 0.43, 4.3, 44], "900 K": [0.044, 0.44, 4.4, 44]}, "b": {"300 K": [0.065, 0.64, 5.7, 50], "600 K": [0.056, 0.55, 5.4, 48], "900 K": [0.051, 0.51, 5.0, 46]}, "c": {"300 K": [0.039, 0.39, 4.0, 42], "600 K": [0.041, 0.41, 4.1, 42], "900 K": [0.041, 0.41, 4.1, 41]}}, "fermi_level_above_the_conduction_band_bottom_eV": {"300 K": [-0.07, 0.0, 0.08, 0.24], "600 K": [-0.22, -0.1, 0.03, 0.23], "900 K": [-0.4, -0.22, -0.04, 0.2]}, "conductivity_mass_in_electron_masses": {"300 K": [0.58, 0.58, 0.6, 0.62], "600 K": [0.61, 0.61, 0.61, 0.63], "900 K": [0.62, 0.62, 0.63, 0.64]}, "seebeck_mass_in_electron_masses": {"300 K": [0.98, 1.0, 1.4, 2.3], "600 K": [1.6, 1.7, 1.8, 2.1], "900 K": [1.9, 1.9, 1.9, 2.0]}, "highest_power_factor_over_relaxation_time_1e10_W_per_m_K2_s": {"300 K": 23, "600 K": 60, "900 K": 97}, "doping_at_that_power_factor_per_cm3": {"300 K": 7e+20, "600 K": 8e+20, "900 K": 1e+21}, "seebeck_coefficient_at_that_power_factor_microvolt_per_K": {"300 K": -88, "600 K": -132, "900 K": -151}, "with_a_coefficient_of_at_least_100_microvolt_per_K": {"highest_power_factor_over_relaxation_time_1e10_W_per_m_K2_s": {"300 K": 22}, "doping_at_that_power_factor_per_cm3": {"300 K": 5e+20}, "seebeck_coefficient_at_that_power_factor_microvolt_per_K": {"300 K": -101}}, "gap_of_these_bands_eV": 3.12}, "ground_state": {"method": "r²SCAN", "program": "dft", "energy_above_hull_meV_per_atom": 0, "magnetic_order": "none"}, "notes_on_the_results": {"notes": ["The bands have a gap of 3.12 eV, against a gap of 3.23 eV without spin–orbit coupling.", "Within 0.3 eV of their bottom, the conduction bands have minima at Γ (one valley), at Γ (one valley, 0.04 eV higher), at the zone-boundary point k = (0.5, 0, 0.5) (one valley, 0.18 eV higher) and at Γ (one valley, 0.23 eV higher). Here k is in the reciprocal axes of the conventional cell. Valleys with a barrier of under 15 meV between them count as one.", "The highest power factor is sought among the dopings of 10¹⁷ to 10²¹ per cm³ that give the coefficient the carriers' own sign, and leave the Fermi level within 0.5 eV of the gap. At 300 K its coefficient is under 100 μV/K in size, so the carriers' own conduction of heat would leave a poor thermoelectric."]}, "run_times": {"this_property": ["r²SCAN+SOC single point with band energies, 3 runs (20 atoms, 36 k-points): from 20 s (bands at 42 k-points) to 63 s (bands at 199 k-points) on 16 vCPUs (AMD EPYC), summing to 2.1 min.", "BoltzTraP2, band interpolation and Boltzmann transport (20 atoms, 18 bands, 339 irreducible k-points): 7 s on 4 vCPUs (Intel Xeon).", "BoltzTraP2, band interpolation and search for valleys (20 atoms, 18 bands, 339 irreducible k-points): 3 s on 4 vCPUs (Intel Xeon).", "Together these used 34 vCPU-minutes."]}}